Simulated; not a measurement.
{"formula": "KTiSn2Cl8", "space_group": "P2/m", "property": "magnetic ground state among collinear orders", "method": {"name": "r²SCAN+U+rVV10 (U = 1.4 eV on Ti)", "program": "dft", "known_error": "On oxides and halides with a U in our tests, it told rightly whether a magnet has a net moment or is an antiferromagnet in 158 of 184, missed measured ordered moments by 0.3 μB on average, and gave an order to 10 of 11 that really have none. Its competing phases and elements may have used any of our builds. Put on one zero, their energies agreed within 0.13 meV per atom in nine of ten, but about one magnetic run in fifty ended in another state."}, "notes": ["The moments are spins alone, and a site's is that within a sphere whose radius is about 0.4 of its atom's shortest bond.", "The values with spin–orbit coupling rest on a further run, with no atom moved and the spins started along c. All the others leave it out.", "In our tests on five chlorides and bromides, the gap in r²SCAN with a U was up to 1.5 eV too narrow.", "A U can give moments to a compound with one d electron that really has none, as it does the metal SrVO₃, and VO₂, whose ions really pair."], "caution": "Some of these results are doubtful; see the notes after them.", "values": {"magnetic_order": "antiferromagnetic", "kind_of_order_is_decided_in_this_method": true, "net_moment_μB_per_formula_unit": 0.0, "site_moments_μB": {"Ti": [0.83, -0.83]}, "with_spin_orbit": {"sizes_of_spin_moments_μB": {"Ti": 0.83}}, "without_it_on_the_same_k_points": {"sizes_of_spin_moments_μB": {"Ti": 0.83}}, "list_of_orders": [{"order": "the ground state's order (spins opposed in all of the Ti–Ti pairs at 6.30 Å, none at 6.56 Å and all at 8.26 Å)", "energy_meV_per_magnetic_atom": -0.8}, {"order": "spins opposed in all of the Ti–Ti pairs at 6.30 Å, none at 6.56 Å and none at 8.26 Å", "energy_meV_per_magnetic_atom": -0.8}, {"order": "spins opposed in none of the Ti–Ti pairs at 6.30 Å, all at 6.56 Å and all at 8.26 Å", "energy_meV_per_magnetic_atom": -0.6}, {"order": "spins opposed in none of the Ti–Ti pairs at 6.30 Å, all at 6.56 Å and none at 8.26 Å", "energy_meV_per_magnetic_atom": -0.6}, {"order": "parallel spins", "energy_meV_per_magnetic_atom": 0}]}, "structure": {"cell": {"a": 6.3, "b": 8.26, "c": 6.564, "beta": 92.14}, "sites": [["K", "1a", 0, 0, 0], ["Ti", "1b", 0, 0.5, 0], ["Sn", "2l", 0.5, 0.2575, 0.5], ["Cl", "2m", 0.2717, 0, 0.6238], ["Cl", "2n", 0.1976, 0.5, 0.6945], ["Cl", "4o", 0.2427, 0.2897, 0.1421]], "relaxed_in": "r²SCAN+U+rVV10 (U = 1.4 eV on Ti)", "starting_structure": "a calculated one from the Alexandria database"}, "ground_state": {"method": "r²SCAN+U+rVV10", "program": "dft", "energy_above_hull_meV_per_atom": 71}, "notes_on_the_results": {"notes": ["By their coarse meshes of k-points, the list's energies can be several meV off.", "The lowest orders that were compared lie within 1 meV per magnetic atom of each other, so in this method the crystal would order only below about 10 K, if at all, unless other pairs of spins couple more strongly.", "Spins are opposed in all of the Ti–Ti pairs at 6.30 Å and in none at 6.56 Å. The spins form alternating (110) layers, 5.0 Å apart. With its spins parallel, the net moment is 1.00 μB per formula unit, which counts the spin outside the spheres too.", "This is the lowest state found from nine collinear starts. The list's distances and energies, per Ti, are from rougher runs with fewer k-points, on the structure relaxed from parallel spins. With the full k-points, and relaxed only where that promised a gain, this state lies 0.8 meV per Ti below parallel spins. Relaxing this order promised next to no gain, so its structure is the one to which the parallel start relaxed. The list leaves out further states, from 0.0 up.", "The electrons with a U may settle in several states, and this is the lowest that a search found in this cell."]}}